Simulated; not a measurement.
{"formula": "CH3CsN2O", "space_group": "P2_12_12_1", "property": "effective masses", "method": {"name": "r²SCAN+rVV10 without spin–orbit coupling or phonons, as the bare bands' conductivity masses, averaged over each edge's carriers at 300 K", "program": "The DFT code and BoltzTraP2 26.3.1", "known_error": "We have no test on bands as narrow as its holes', whose masses depend strongly on the functional, and whose real carriers often hop as small polarons, while in our tests the electrons' masses of 12 semiconductors were 8% off HSE06's."}, "notes": ["A carrier's mass is the harmonic mean over directions.", "The distance to the next band is the least at one k-point, among the states within 0.1 eV of the edge.", "A density-of-states mass gives the effective density of states at 300 K, and can lie under the conductivity mass where a band isn't parabolic.", "The remaining notes are on the crystal's structure and ground state.", "The gap in r²SCAN+rVV10 is typically 20 to 30% too narrow, by our tests."], "structure": {"cell": {"a": 6.37, "b": 7.179, "c": 8.81}, "sites": [["Cs", "4a", 0.1526, 0.0761, 0.1279], ["C", "4a", 0.1911, 0.5842, 0.0489], ["O", "4a", 0.0406, 0.4682, 0.0627], ["N", "4a", 0.1762, 0.393, 0.6719], ["N", "4a", 0.2179, 0.6859, 0.9238], ["H", "4a", 0.0402, 0.3198, 0.6544], ["H", "4a", 0.1555, 0.229, 0.439], ["H", "4a", 0.181, 0.4929, 0.7549]], "relaxed_in": "r²SCAN+rVV10", "starting_structure": "a calculated one from the Materials Project"}, "values": {"electron_mass_mₑ": 0.81, "electron_masses_by_direction_mₑ": {"along c": 0.57, "along a": 0.97, "along b": 1.1}, "electron_density_of_states_mass_mₑ": 0.81, "effective_density_of_conduction_states_at_300_K_per_cm3": 1.8e+19, "conduction_bottom_at": "Γ", "distance_to_the_next_conduction_band_eV": 0.63, "hole_mass_mₑ": 7.2, "hole_masses_by_direction_mₑ": {"along c": 5.5, "along a": 7.0, "along b": 11}, "hole_density_of_states_mass_mₑ": 5.7, "effective_density_of_valence_states_at_300_K_per_cm3": 3.4e+20, "valence_top_at": "Γ", "distance_to_the_next_valence_band_eV": 0.0}, "ground_state": {"method": "r²SCAN+rVV10", "program": "dft", "energy_above_hull_meV_per_atom": 4, "magnetic_order": "none"}, "run_times": {"this_property": ["r²SCAN+rVV10 single point with band energies, 5 runs (32 atoms, 24 k-points): from 13 s (bands at 36 k-points) to 45 s (bands at 320 k-points) on 16 vCPUs (AMD EPYC), summing to 2.6 min.", "BoltzTraP2, band interpolation and Boltzmann transport (32 atoms, 6 bands, 268 irreducible k-points): 4 s on 4 vCPUs (AMD EPYC).", "Together these used 42 vCPU-minutes."]}}